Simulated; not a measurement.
{"formula": "C5H5BF3NO", "space_group": "P-1", "property": "refractive index and optical absorption", "method": {"name": "r²SCAN+rVV10 by independent particles, moved to HSE06's gap, without excitons, local fields, phonons or spin–orbit coupling", "program": "dft", "known_error": "In our tests on three crystals of molecules or rare-gas atoms the refractive index was 6 to 9% too high, partly because their relaxed cells are denser than the measured ones."}, "notes": ["Local fields, which are strong in a molecule or a molecular ion, would lower the index most along its bonds, and can halve the birefringence, though they hardly changed a carbonate's.", "The onsets rest on HSE06's gap, which is too narrow in such crystals, and leave out excitons, which lower a real edge and so take back much of that error, or reverse it. In our two tests, that gap lay 0.3 and 0.4 eV above the measured edge of absorption.", "Coordinates of k are in the reciprocal axes of the conventional cell.", "The remaining notes are on the crystal's structure and ground state.", "In a crystal of molecules, the gap in r²SCAN+rVV10 was typically 35 to 45% narrower than by G₀W₀ in our tests."], "values": {"refractive_index_at_long_wavelengths": 1.71, "electronic_permittivity": 2.97, "refractive_index_at_589_nm": 1.78, "refractive_index_at_589_nm_by_polarisation": {"at 43° from a": 1.45, "at 4° from c": 1.69, "at 37° from b": 2.18}, "birefringence_at_long_wavelengths": 0.578, "birefringence_at_589_nm": 0.728, "abbe_number": 12, "onset_of_direct_absorption_at_1_per_μm_eV": 3.84, "onset_above_band_gap_eV": 0.41, "onset_of_direct_absorption_at_10_per_μm_eV": 3.87, "direct_absorption_at_589_nm_per_μm": 0, "efficiency_of_an_ideal_solar_cell_0.5_μm_thick_by_direct_absorption_percent": 0.2}, "structure": {"cell": {"a": 4.496, "b": 7.669, "c": 8.907, "alpha": 97.14, "beta": 93.4, "gamma": 95.02}, "sites": [["C", "2i", 0.0142, 0.196, 0.2817], ["C", "2i", 0.1294, 0.7045, 0.6048], ["C", "2i", 0.1942, 0.0617, 0.2985], ["C", "2i", 0.2324, 0.6117, 0.8294], ["C", "2i", 0.2842, 0.5849, 0.6749], ["H", "2i", 0.0227, 0.2141, 0.0449], ["H", "2i", 0.1143, 0.7203, 0.4859], ["H", "2i", 0.2375, 0.0264, 0.412], ["H", "2i", 0.3089, 0.5433, 0.9208], ["H", "2i", 0.4181, 0.4869, 0.6242], ["B", "2i", 0.4839, 0.8215, 0.2083], ["O", "2i", 0.3134, 0.9801, 0.1869], ["N", "2i", 0.0565, 0.7424, 0.8542], ["F", "2i", 0.28, 0.6728, 0.1835], ["F", "2i", 0.3071, 0.1835, 0.8996], ["F", "2i", 0.3804, 0.1583, 0.6455]], "relaxed_in": "r²SCAN+rVV10", "starting_structure": "a measured one from the Crystallography Open Database"}, "ground_state": {"method": "r²SCAN+rVV10", "program": "dft", "energy_above_hull_meV_per_atom": 218, "magnetic_order": "none"}, "notes_on_the_results": {"notes": ["Every transition is moved up by 0.74 eV, which makes the least direct gap 3.84 eV, as in HSE06. The band gap in HSE06 is 3.43 eV, and without phonons nothing is absorbed between the two.", "The transition across r²SCAN+rVV10's least direct gap, at the zone-boundary point k = (0.5, 0, 0), is allowed: its Kane energy 2|p|²/m is 1.35 eV, as a mean over polarisations. Another strong transition lies only 0.13 eV higher, and isn't counted.", "Some polarisation reaches 1 per μm at 3.84 eV, and at 3.94 eV all of them do, a spread of 0.10 eV. The first polarisation lies at 44° from b and the last at 45° from a, 89° apart.", "Up to 11 eV, the mean ε₂, smoothed by 0.1 eV, has peaks of 11 at 4.0 eV, 1.7 at 7.4 eV and 1.8 at 7.8 eV.", "The mean indices, the absorption, its onsets and the efficiency are from n and k averaged over the three principal polarisations, whose permittivities are the eigenvalues of the complex tensor. The electronic permittivity is the mean of those eigenvalues in the static limit, and so needn't be the mean index squared.", "At photon energies where a polarisation has a negative ε₁ and an ε₂ under 0.05, it reflects light and hardly absorbs it, so its k counts as zero in the absorption, the onsets and the efficiency.", "The remaining notes are on the crystal's structure and ground state.", "Its volume ends 7% smaller than in the measured structure from which it began. The calculation leaves out thermal and zero-point expansion."]}, "run_times": {"this_property": ["HSE06 single point with band energies (32 atoms, 36 k-points, bands at 4 k-points): 23 s on 16 vCPUs (AMD EPYC).", "r²SCAN+rVV10 single point with independent-particle optics (32 atoms, 60 k-points, 30-point k-mesh for the optics, 136 bands, k·p interpolation between the k-points): 27 s on 16 vCPUs (AMD EPYC).", "r²SCAN+rVV10 single point with independent-particle optics (32 atoms, 60 k-points, 1 k-point for the optics, 45 empty bands): 14 s on 16 vCPUs (AMD EPYC).", "Together these used 17 vCPU-minutes."]}}